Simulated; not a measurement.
{"formula": "CePS4", "space_group": "I4_1/acd", "property": "effective masses", "method": {"name": "r²SCAN without spin–orbit coupling or phonons, as the bare bands' conductivity masses, averaged over each edge's carriers at 300 K", "program": "The DFT code and BoltzTraP2 26.3.1"}, "notes": ["A carrier's mass is the harmonic mean over directions.", "The distance to the next band is the least at one k-point, among the states within 0.1 eV of the edge.", "The masses are averaged over magnetic domains.", "The moments are held in their order, which a real crystal may have lost at 300 K. Another order, even of nearly the same energy, can halve or double a heavy mass.", "Values are capped at 50 mₑ. A heavier mass is only rough, and the interpolation's noise can make it far too light.", "The remaining notes are on the crystal's structure and ground state.", "r²SCAN leaves the 4f electron of trivalent Ce at the Fermi level, which can make an insulator a metal. A partly filled 4f shell has several states in r²SCAN, and a calculation can end in one that is up to 0.1 eV per atom above the lowest.", "r²SCAN can choose the wrong magnetic order, or give one to a crystal that really has none."], "caution": "Some of these results are doubtful; see the notes after them.", "structure": {"origin_choice": 2, "cell": {"a": 11.044, "c": 19.434}, "sites": [["Ce", "8a", 0, 0.25, 0.375], ["Ce", "8b", 0, 0.25, 0.125], ["P", "16e", 0.036, 0, 0.25], ["S", "32g", 0.068, 0.0022, 0.8367], ["S", "32g", 0.0945, 0.1143, 0.0021]], "relaxed_in": "r²SCAN", "starting_structure": "a calculated one from the Materials Project"}, "values": {"electron_mass_mₑ": "over 50", "electron_masses_by_direction_mₑ": {"in the ab plane": "over 50", "along c": "over 50"}, "electron_density_of_states_mass_mₑ": 28, "effective_density_of_conduction_states_at_300_K_per_cm3": 3.6e+21, "distance_to_the_next_conduction_band_of_its_spin_eV": 0.0, "hole_mass_mₑ": "over 50", "hole_masses_by_direction_mₑ": {"in the ab plane": "over 50", "along c": "over 50"}, "hole_density_of_states_mass_mₑ": 23, "effective_density_of_valence_states_at_300_K_per_cm3": 2.7e+21, "distance_to_the_next_valence_band_of_its_spin_eV": 0.0}, "ground_state": {"method": "r²SCAN", "program": "dft", "energy_above_hull_meV_per_atom": 0, "magnetic_order": "antiferromagnetic"}, "notes_on_the_results": {"notes": ["Electrons: 250 mₑ in the ab plane and 630 along c, with a harmonic mean of 310. Their density-of-states mass, with all bands and valleys, is 27.5 mₑ. At the edge's own wavevector, the next band of its spin lies 0.01 eV higher. Among the states within 0.1 eV of the edge, that vertical distance falls to zero.", "Holes: 1500 mₑ in the ab plane and 1200 along c, with a harmonic mean of 1400. Their density-of-states mass, with all bands and valleys, is 22.5 mₑ. Two bands of one spin meet at the edge, to within 5 meV.", "The gap of these bands, 0.95 eV, is well under HSE06's, 3.46, so their edges may be other states than the real ones, or have other shapes.", "The conduction band may be cerium's 4f, which r²SCAN misplaces.", "The magnetic cell is twice as large as the crystal's primitive cell. That folds the bands, so the next band can be the same one, brought from another wavevector.", "The interpolation failed our checks on a uniform k-mesh of 32 points, so these masses are from one of 480, with any finer points near the band edges.", "The remaining notes are on the crystal's structure and ground state.", "Learned potentials relaxed some other structures of this formula and put them higher, and DFT didn't calculate them, so one may still be lower.", "Beside the open 4f shell of trivalent Ce, the gap in r²SCAN usually opens at the 4f levels, and one of this size was typically a third of HSE06's in our tests."], "on_the_method": {"known_error": "We have no test on magnets or on bands as narrow as its electrons' and holes', whose masses depend strongly on the functional, and whose real carriers often hop as small polarons."}}, "run_times": {"this_property": ["r²SCAN single point with band energies, 46 runs (96 atoms, 16 k-points, spin-polarised): from 2.9 min (bands at 1 k-point) to 18 min (bands at 139 k-points) on 16 vCPUs, summing to 9.5 h.", "BoltzTraP2, band interpolation and Boltzmann transport, 3 runs (96 atoms, 64 bands): from 4 s (31 irreducible k-points) to 6 s (238 irreducible k-points) on 4 vCPUs, summing to 15 s.", "BoltzTraP2, band interpolation and Boltzmann transport (96 atoms, 64 bands, 1,324 irreducible k-points): 46 s on 32 vCPUs (AMD EPYC).", "Together these used 152 vCPU-hours."]}}